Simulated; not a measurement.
{"material": "amorphous Ti₂Y₂O₇ on Ge", "family": "amorphous insulators on silicon, germanium and other cubic channels", "design": {"channel": "Ge", "host": "Ti", "guest": "Y", "share": 0.5, "nitrogen": 0}, "what": "one periodic stack of amorphous Ti₂Y₂O₇ and Ge(001), with two interfaces", "formula": "Ti22Y22Ge88O93", "method": "A stack is periodic, with two abrupt interfaces on Ge(001), and has no native oxide, interlayer, hydrogen or fixed charge. The insulator has just enough extra anions to take the electrons of the faces' cut bonds. The insulator was melted and quenched between the faces by the learned potential PET-MAD, with every mass set to 25 u, under restraints that keep the channel whole, its back bonds free of anions, the anions apart and the film unpolarised. Then r²SCAN relaxed it for up to about eight steps at one k-point, with the channel's inner planes held, and lined up the two sides by the potentials at their atoms. The insulator's edges are medians over 6 cells of the glass alone, which PET-MAD quenched and r²SCAN relaxed. They are from PBE0 with 1/ε∞ of exact exchange, in one snapshot of PET-MAD's zero-point and 300 K vibrations. The channel's edges are HSE06's at r²SCAN's lattice, with the valence edge raised as spin–orbit coupling raises r²SCAN's. The code is our DFT code, but for the channel's lattice and spin–orbit shift and the glass's ε∞, which are VASP's.", "check_against_measurements": {"summary": "This method failed its check, against internal photoemission from one group on 12 channels and photoemission from seven groups on silicon. Between channels, a change in the insulator's conduction edge over the channel's valence edge was 0.68 eV off (root mean square), where 0.5 was allowed and predicting no change gives 0.70. A change of insulator was 0.69 eV off for electrons, against 0.64, and 0.87 for holes, against 0.92. Without silica, both were about twice as far off as predicting no change. Against internal photoemission, the conduction edges of insulators other than silica lay 0.5 eV too low on silicon, on average, and 0.5 eV too high on germanium. Barriers for holes were 0.7 eV too high on average, and Al₂O₃'s and HfO₂'s on silicon 0.9 to 2.3 eV too high. Nine of the alloy channels weren't compared, SiGe among them. The channel's gap, which the barrier for electrons subtracts, is unchecked, as are the density, the permittivity and the bonds.", "properties": {}}, "caveats": ["The potential feels no long-range field, and it sets where the ions near the interface end up, and so the interface's dipole. Melting eight pairs again in r²SCAN moved their mean barriers by up to 0.7 eV, and the standard errors leave that out.", "A stack has a gap if r²SCAN gives it over 0.3 eV at its one k-point. The others are averaged in, and the mean is unsound if they are the majority.", "By our own rule, a cell is partly crystallised if its cations' strongest Bragg peak is over half a perfect crystal's. Glassy ones have 0.15 to 0.4 of it, and some lie between.", "The hybrid's gaps of these glasses can miss those of real films by about 2 eV either way. Silica's is 9.9 eV against a measured 8.9 (Afanas'ev and Stesmans, 2000)."], "this_stack": {"electron_barrier_ev": 1.63, "hole_barrier_ev": 2.973, "r2scan_gap_at_one_k_point_ev": 0.792}, "mean_of_all_stacks": {"electron_barrier_ev": 1.847, "hole_barrier_ev": 2.757, "percent_with_a_gap": 100.0}, "partly_crystallised": false, "strongest_bragg_peak_of_the_cations": 0.223, "mean_atom_of_the_channel_faces": {"bonds_to_insulator_anions": 2.062, "bonds_to_insulator_cations": 0.062, "bonds_along_the_face": 0.0, "share_with_under_four_bonds": 0.0}, "largest_force_left_ev_angstrom": 0.073, "quench_ps": 13.8, "structure_from_learned_potential": {"lattice_angstrom": [[11.361, 0.0, 0.0], [0.0, 11.361, 0.0], [0.0, 0.0, 30.923]], "sites_fractional": [["Ge", 0.9881, 0.99, 0.4529], ["Ge", 0.2815, 0.2776, 0.4693], ["Ge", 0.0337, 0.5184, 0.4669], ["Ge", 0.2618, 0.7384, 0.4679], ["Ge", 0.5149, 0.9827, 0.4548], ["Ge", 0.7527, 0.2989, 0.4599], ["Ge", 0.4912, 0.4997, 0.4619], ["Ge", 0.7672, 0.7818, 0.4586], ["Ge", 0.136, 0.3775, 0.4182], ["Ge", 0.382, 0.1296, 0.4199], ["Ge", 0.1412, 0.8734, 0.417], ["Ge", 0.3767, 0.6296, 0.4142], ["Ge", 0.6222, 0.3944, 0.4104], ["Ge", 0.866, 0.1397, 0.4162], ["Ge", 0.6377, 0.8773, 0.4054], ["Ge", 0.8843, 0.6262, 0.42], ["Ge", 0.004, 0.2538, 0.3709], ["Ge", 0.2565, 0.006, 0.3706], ["Ge", 0.006, 0.751, 0.3707], ["Ge", 0.2529, 0.5017, 0.3687], ["Ge", 0.5014, 0.2525, 0.3695], ["Ge", 0.7589, 0.011, 0.3655], ["Ge", 0.5024, 0.7489, 0.367], ["Ge", 0.7581, 0.5108, 0.3685], ["Ge", 0.125, 0.125, 0.3215], ["Ge", 0.375, 0.375, 0.3215], ["Ge", 0.125, 0.625, 0.3215], ["Ge", 0.375, 0.875, 0.3215], ["Ge", 0.625, 0.125, 0.3215], ["Ge", 0.875, 0.375, 0.3215], ["Ge", 0.625, 0.625, 0.3215], ["Ge", 0.875, 0.875, 0.3215], ["Ge", 0.0, 0.0, 0.2755], ["Ge", 0.25, 0.25, 0.2755], ["Ge", 0.0, 0.5, 0.2755], ["Ge", 0.25, 0.75, 0.2755], ["Ge", 0.5, 0.0, 0.2755], ["Ge", 0.75, 0.25, 0.2755], ["Ge", 0.5, 0.5, 0.2755], ["Ge", 0.75, 0.75, 0.2755], ["Ge", 0.125, 0.375, 0.2296], ["Ge", 0.375, 0.125, 0.2296], ["Ge", 0.125, 0.875, 0.2296], ["Ge", 0.375, 0.625, 0.2296], ["Ge", 0.625, 0.375, 0.2296], ["Ge", 0.875, 0.125, 0.2296], ["Ge", 0.625, 0.875, 0.2296], ["Ge", 0.875, 0.625, 0.2296], ["Ge", 0.0, 0.25, 0.1837], ["Ge", 0.25, 0.0, 0.1837], ["Ge", 0.0, 0.75, 0.1837], ["Ge", 0.25, 0.5, 0.1837], ["Ge", 0.5, 0.25, 0.1837], ["Ge", 0.75, 0.0, 0.1837], ["Ge", 0.5, 0.75, 0.1837], ["Ge", 0.75, 0.5, 0.1837], ["Ge", 0.125, 0.125, 0.1378], ["Ge", 0.375, 0.375, 0.1378], ["Ge", 0.125, 0.625, 0.1378], ["Ge", 0.375, 0.875, 0.1378], ["Ge", 0.625, 0.125, 0.1378], ["Ge", 0.875, 0.375, 0.1378], ["Ge", 0.625, 0.625, 0.1378], ["Ge", 0.875, 0.875, 0.1378], ["Ge", 0.9975, 0.0044, 0.0894], ["Ge", 0.2414, 0.2541, 0.092], ["Ge", 0.9977, 0.5057, 0.0914], ["Ge", 0.2513, 0.7491, 0.0887], ["Ge", 0.5016, 0.9972, 0.0895], ["Ge", 0.7499, 0.2468, 0.0908], ["Ge", 0.4984, 0.5022, 0.0914], ["Ge", 0.7433, 0.757, 0.0895], ["Ge", 0.1127, 0.3764, 0.045], ["Ge", 0.3647, 0.1251, 0.049], ["Ge", 0.1188, 0.8733, 0.044], ["Ge", 0.3793, 0.6222, 0.0413], ["Ge", 0.619, 0.3702, 0.0475], ["Ge", 0.8677, 0.1257, 0.0404], ["Ge", 0.6067, 0.8608, 0.0381], ["Ge", 0.8748, 0.6316, 0.0453], ["Ge", 0.9577, 0.29, 0.9961], ["Ge", 0.2505, 0.9954, 0.0012], ["Ge", 0.9764, 0.7743, 0.9954], ["Ge", 0.2636, 0.4718, 0.0002], ["Ge", 0.4731, 0.2621, 0.0031], ["Ge", 0.7546, 0.9795, 0.9956], ["Ge", 0.5181, 0.684, 0.9785], ["Ge", 0.7496, 0.4945, 0.0053], ["O", 0.1518, 0.1266, 0.697], ["O", 0.2142, 0.5021, 0.9481], ["O", 0.6939, 0.3928, 0.578], ["O", 0.5608, 0.5421, 0.7804], ["O", 0.8375, 0.1759, 0.532], ["O", 0.2448, 0.1943, 0.6185], ["O", 0.8012, 0.2644, 0.7673], ["Ti", 0.2012, 0.3016, 0.5791], ["O", 0.3651, 0.053, 0.7196], ["Y", 0.8064, 0.8481, 0.8169], ["O", 0.9676, 0.659, 0.6544], ["Y", 0.1352, 0.1849, 0.8998], ["Ti", 0.9791, 0.1159, 0.5466], ["O", 0.7108, 0.2698, 0.6662], ["O", 0.6834, 0.5877, 0.6431], ["O", 0.2065, 0.7025, 0.7088], ["Ti", 0.2783, 0.0876, 0.6642], ["O", 0.2375, 0.2469, 0.5222], ["O", 0.361, 0.9172, 0.9723], ["Y", 0.4524, 0.7494, 0.8778], ["O", 0.5341, 0.5498, 0.5139], ["Ti", 0.4468, 0.4503, 0.7537], ["Y", 0.6514, 0.6183, 0.7215], ["O", 0.0254, 0.1397, 0.7698], ["O", 0.0292, 0.7398, 0.9429], ["O", 0.1586, 0.9292, 0.7553], ["Y", 0.6733, 0.1504, 0.7991], ["O", 0.6271, 0.0228, 0.4929], ["Ti", 0.1757, 0.5778, 0.7448], ["Y", 0.1894, 0.5925, 0.5562], ["O", 0.1991, 0.447, 0.7013], ["O", 0.2335, 0.3817, 0.8694], ["O", 0.7234, 0.047, 0.945], ["O", 0.4636, 0.5393, 0.7044], ["O", 0.0815, 0.747, 0.5719], ["O", 0.8668, 0.6078, 0.5649], ["Ti", 0.8303, 0.6401, 0.6198], ["Y", 0.3938, 0.2609, 0.8472], ["Ti", 0.959, 0.6964, 0.8923], ["Y", 0.1382, 0.7785, 0.6375], ["Ti", 0.595, 0.1028, 0.9153], ["O", 0.4242, 0.6222, 0.9365], ["O", 0.8071, 0.6737, 0.7721], ["O", 0.0335, 0.2498, 0.5713], ["O", 0.0396, 0.5516, 0.8705], ["Ti", 0.5592, 0.0257, 0.6064], ["O", 0.5913, 0.8348, 0.8331], ["Ti", 0.5133, 0.908, 0.7922], ["Y", 0.0251, 0.4712, 0.6656], ["O", 0.3072, 0.6024, 0.864], ["Ti", 0.8315, 0.2469, 0.7104], ["O", 0.6081, 0.1972, 0.8675], ["O", 0.337, 0.4091, 0.5785], ["O", 0.8163, 0.7985, 0.609], ["O", 0.0053, 0.9007, 0.6802], ["O", 0.8757, 0.0958, 0.6979], ["Y", 0.5127, 0.3603, 0.5524], ["Y", 0.9108, 0.8009, 0.5478], ["Ti", 0.6742, 0.1257, 0.5334], ["O", 0.4854, 0.071, 0.8011], ["O", 0.7495, 0.8021, 0.699], ["O", 0.3153, 0.1299, 0.8871], ["O", 0.518, 0.8379, 0.7307], ["O", 0.8233, 0.0489, 0.8308], ["O", 0.6437, 0.2679, 0.5012], ["Y", 0.5148, 0.7593, 0.5318], ["O", 0.0497, 0.4749, 0.5218], ["Ti", 0.9684, 0.1172, 0.8252], ["O", 0.5044, 0.8958, 0.5842], ["O", 0.1321, 0.4331, 0.6078], ["O", 0.5275, 0.3763, 0.6377], ["Y", 0.8417, 0.9743, 0.6386], ["O", 0.8455, 0.5815, 0.9177], ["Ti", 0.029, 0.0042, 0.7294], ["O", 0.3072, 0.4878, 0.7771], ["O", 0.1632, 0.6569, 0.7985], ["Y", 0.1475, 0.2821, 0.745], ["Y", 0.9173, 0.4088, 0.8951], ["Ti", 0.6981, 0.4217, 0.6353], ["O", 0.3655, 0.8461, 0.797], ["O", 0.7077, 0.7643, 0.5105], ["O", 0.9965, 0.788, 0.8464], ["O", 0.9698, 0.3296, 0.7102], ["O", 0.4171, 0.3023, 0.7116], ["O", 0.8012, 0.4306, 0.8395], ["Y", 0.34, 0.4807, 0.6492], ["Y", 0.8793, 0.4685, 0.7729], ["O", 0.4953, 0.9807, 0.9023], ["Y", 0.9311, 0.7468, 0.7225], ["O", 0.7127, 0.0328, 0.5832], ["O", 0.0853, 0.0365, 0.8524], ["O", 0.5861, 0.1596, 0.7276], ["O", 0.053, 0.0595, 0.4982], ["Ti", 0.3356, 0.9865, 0.9161], ["O", 0.8909, 0.8791, 0.4783], ["O", 0.5226, 0.1906, 0.9561], ["O", 0.8056, 0.7784, 0.886], ["O", 0.0151, 0.5724, 0.7325], ["O", 0.6785, 0.9617, 0.7686], ["O", 0.3748, 0.369, 0.9809], ["O", 0.9569, 0.9869, 0.5805], ["O", 0.8535, 0.3949, 0.4836], ["O", 0.1371, 0.6398, 0.4793], ["O", 0.6127, 0.6187, 0.8732], ["Ti", 0.6492, 0.9182, 0.7121], ["O", 0.8633, 0.874, 0.9802], ["O", 0.4595, 0.1255, 0.6464], ["O", 0.1932, 0.0582, 0.9523], ["O", 0.9854, 0.2492, 0.8575], ["O", 0.9344, 0.909, 0.7637], ["O", 0.516, 0.3167, 0.7925], ["O", 0.6553, 0.5862, 0.9712], ["O", 0.6466, 0.9916, 0.6598], ["Ti", 0.4255, 0.1673, 0.754], ["O", 0.8423, 0.3921, 0.9748], ["Y", 0.8913, 0.4004, 0.5546], ["Ti", 0.7077, 0.6741, 0.9134], ["Ti", 0.1676, 0.514, 0.8344], ["Y", 0.6133, 0.4494, 0.8392], ["O", 0.5867, 0.7762, 0.9376], ["O", 0.4428, 0.8641, 0.4798], ["Ti", 0.5409, 0.2393, 0.6757], ["Y", 0.3146, 0.8594, 0.7242], ["O", 0.4642, 0.4107, 0.8846], ["O", 0.0885, 0.4295, 0.7924], ["O", 0.2878, 0.8667, 0.8829], ["O", 0.8636, 0.4475, 0.6276], ["O", 0.0162, 0.2776, 0.944], ["O", 0.7609, 0.4688, 0.7168], ["O", 0.266, 0.6394, 0.621], ["O", 0.5398, 0.1605, 0.5655], ["Ti", 0.3387, 0.4974, 0.9061], ["O", 0.3227, 0.7067, 0.5203], ["Y", 0.1656, 0.8606, 0.824], ["O", 0.2969, 0.2212, 0.7847], ["O", 0.2607, 0.9313, 0.656], ["O", 0.4021, 0.3774, 0.4834]]}, "structure_after_r2scan": {"lattice_angstrom": [[11.361, 0.0, 0.0], [0.0, 11.361, 0.0], [0.0, 0.0, 30.923]], "sites_fractional": [["Ge", 0.9824, 0.986, 0.4527], ["Ge", 0.276, 0.2729, 0.4681], ["Ge", 0.0226, 0.5084, 0.4666], ["Ge", 0.2484, 0.7287, 0.4656], ["Ge", 0.5131, 0.9805, 0.454], ["Ge", 0.7512, 0.2935, 0.4586], ["Ge", 0.4857, 0.4943, 0.4601], ["Ge", 0.7633, 0.7794, 0.4572], ["Ge", 0.1312, 0.3745, 0.4182], ["Ge", 0.3798, 0.1268, 0.4204], ["Ge", 0.1362, 0.8733, 0.4169], ["Ge", 0.3721, 0.6266, 0.4136], ["Ge", 0.6212, 0.3914, 0.41], ["Ge", 0.8629, 0.1352, 0.4162], ["Ge", 0.6346, 0.8765, 0.4047], ["Ge", 0.8803, 0.6238, 0.4203], ["Ge", 0.0016, 0.2507, 0.3702], ["Ge", 0.2552, 0.0039, 0.3701], ["Ge", 0.0035, 0.7486, 0.3705], ["Ge", 0.2493, 0.4981, 0.368], ["Ge", 0.4993, 0.2502, 0.3691], ["Ge", 0.7569, 0.0088, 0.3647], ["Ge", 0.4999, 0.7468, 0.3664], ["Ge", 0.7566, 0.5092, 0.3678], ["Ge", 0.125, 0.125, 0.3215], ["Ge", 0.375, 0.375, 0.3215], ["Ge", 0.125, 0.625, 0.3215], ["Ge", 0.375, 0.875, 0.3215], ["Ge", 0.625, 0.125, 0.3215], ["Ge", 0.875, 0.375, 0.3215], ["Ge", 0.625, 0.625, 0.3215], ["Ge", 0.875, 0.875, 0.3215], ["Ge", 0.0, 0.0, 0.2755], ["Ge", 0.25, 0.25, 0.2755], ["Ge", 0.0, 0.5, 0.2755], ["Ge", 0.25, 0.75, 0.2755], ["Ge", 0.5, 0.0, 0.2755], ["Ge", 0.75, 0.25, 0.2755], ["Ge", 0.5, 0.5, 0.2755], ["Ge", 0.75, 0.75, 0.2755], ["Ge", 0.125, 0.375, 0.2296], ["Ge", 0.375, 0.125, 0.2296], ["Ge", 0.125, 0.875, 0.2296], ["Ge", 0.375, 0.625, 0.2296], ["Ge", 0.625, 0.375, 0.2296], ["Ge", 0.875, 0.125, 0.2296], ["Ge", 0.625, 0.875, 0.2296], ["Ge", 0.875, 0.625, 0.2296], ["Ge", 0.0, 0.25, 0.1837], ["Ge", 0.25, 0.0, 0.1837], ["Ge", 0.0, 0.75, 0.1837], ["Ge", 0.25, 0.5, 0.1837], ["Ge", 0.5, 0.25, 0.1837], ["Ge", 0.75, 0.0, 0.1837], ["Ge", 0.5, 0.75, 0.1837], ["Ge", 0.75, 0.5, 0.1837], ["Ge", 0.125, 0.125, 0.1378], ["Ge", 0.375, 0.375, 0.1378], ["Ge", 0.125, 0.625, 0.1378], ["Ge", 0.375, 0.875, 0.1378], ["Ge", 0.625, 0.125, 0.1378], ["Ge", 0.875, 0.375, 0.1378], ["Ge", 0.625, 0.625, 0.1378], ["Ge", 0.875, 0.875, 0.1378], ["Ge", 0.9974, 0.0042, 0.0899], ["Ge", 0.2431, 0.2511, 0.0922], ["Ge", 0.9982, 0.5052, 0.0917], ["Ge", 0.251, 0.7488, 0.0891], ["Ge", 0.5031, 0.9944, 0.0893], ["Ge", 0.7491, 0.2468, 0.0916], ["Ge", 0.4972, 0.5019, 0.0919], ["Ge", 0.743, 0.7574, 0.0894], ["Ge", 0.1107, 0.3722, 0.0459], ["Ge", 0.3666, 0.1219, 0.0482], ["Ge", 0.1176, 0.8714, 0.0441], ["Ge", 0.3737, 0.6171, 0.0412], ["Ge", 0.6172, 0.3689, 0.0482], ["Ge", 0.8651, 0.1237, 0.0414], ["Ge", 0.6055, 0.8565, 0.0364], ["Ge", 0.8737, 0.6306, 0.0452], ["Ge", 0.9557, 0.2858, 0.9978], ["Ge", 0.2535, 0.9883, 0.0019], ["Ge", 0.9731, 0.7737, 0.9956], ["Ge", 0.2578, 0.4674, 0.0013], ["Ge", 0.4717, 0.2631, 0.0034], ["Ge", 0.7543, 0.9784, 0.9968], ["Ge", 0.5125, 0.6763, 0.9792], ["Ge", 0.7484, 0.4921, 0.0067], ["O", 0.1392, 0.1156, 0.6967], ["O", 0.2047, 0.4929, 0.9491], ["O", 0.6838, 0.3851, 0.5767], ["O", 0.5556, 0.5236, 0.7812], ["O", 0.8331, 0.175, 0.5338], ["O", 0.2414, 0.1932, 0.6197], ["O", 0.7869, 0.2549, 0.7673], ["Ti", 0.1954, 0.2962, 0.579], ["O", 0.3531, 0.0444, 0.7186], ["Y", 0.7958, 0.8311, 0.817], ["O", 0.9573, 0.6464, 0.6544], ["Y", 0.1227, 0.1651, 0.9015], ["Ti", 0.9725, 0.108, 0.5475], ["O", 0.6999, 0.2601, 0.666], ["O", 0.6746, 0.5756, 0.6426], ["O", 0.1943, 0.6923, 0.7091], ["Ti", 0.2667, 0.0791, 0.6645], ["O", 0.2355, 0.2426, 0.5218], ["O", 0.3616, 0.9088, 0.9721], ["Y", 0.4448, 0.7287, 0.8779], ["O", 0.526, 0.5443, 0.5124], ["Ti", 0.4378, 0.4369, 0.7544], ["Y", 0.6412, 0.6034, 0.722], ["O", 0.0131, 0.1271, 0.7707], ["O", 0.0229, 0.7337, 0.9429], ["O", 0.1456, 0.9174, 0.7563], ["Y", 0.6642, 0.1352, 0.7989], ["O", 0.6271, 0.0208, 0.4919], ["Ti", 0.1663, 0.567, 0.745], ["Y", 0.1836, 0.586, 0.5552], ["O", 0.1882, 0.4356, 0.7021], ["O", 0.2232, 0.3704, 0.8701], ["O", 0.7233, 0.0502, 0.9465], ["O", 0.4553, 0.5262, 0.7051], ["O", 0.0711, 0.7363, 0.5719], ["O", 0.8562, 0.5978, 0.5645], ["Ti", 0.8206, 0.6292, 0.6194], ["Y", 0.3784, 0.2514, 0.8471], ["Ti", 0.9511, 0.6858, 0.8932], ["Y", 0.127, 0.7682, 0.6373], ["Ti", 0.5975, 0.1079, 0.916], ["O", 0.4176, 0.6078, 0.9377], ["O", 0.7994, 0.6607, 0.7736], ["O", 0.03, 0.2417, 0.5715], ["O", 0.0328, 0.5411, 0.8712], ["Ti", 0.5532, 0.0182, 0.6054], ["O", 0.5781, 0.8195, 0.833], ["Ti", 0.5021, 0.8941, 0.7917], ["Y", 0.0137, 0.4591, 0.6662], ["O", 0.2992, 0.5895, 0.8649], ["Ti", 0.8197, 0.2375, 0.7107], ["O", 0.6096, 0.198, 0.8664], ["O", 0.3292, 0.4081, 0.5774], ["O", 0.808, 0.7884, 0.6093], ["O", 0.9932, 0.8886, 0.6806], ["O", 0.864, 0.0862, 0.6983], ["Y", 0.5033, 0.3546, 0.5505], ["Y", 0.9008, 0.7903, 0.5474], ["Ti", 0.6689, 0.1234, 0.5331], ["O", 0.4756, 0.057, 0.8008], ["O", 0.7361, 0.7835, 0.7], ["O", 0.3026, 0.1176, 0.8858], ["O", 0.5039, 0.8258, 0.7299], ["O", 0.8124, 0.0333, 0.8306], ["O", 0.642, 0.2649, 0.5002], ["Y", 0.5071, 0.7532, 0.5292], ["O", 0.0435, 0.4674, 0.5219], ["Ti", 0.9577, 0.1014, 0.8262], ["O", 0.4994, 0.8894, 0.5822], ["O", 0.1266, 0.425, 0.609], ["O", 0.5176, 0.3669, 0.6374], ["Y", 0.8331, 0.9647, 0.6386], ["O", 0.84, 0.5708, 0.9183], ["Ti", 0.0161, 0.9912, 0.7304], ["O", 0.2986, 0.4757, 0.7778], ["O", 0.1556, 0.6446, 0.799], ["Y", 0.135, 0.2703, 0.7456], ["Y", 0.9129, 0.3976, 0.896], ["Ti", 0.6875, 0.4104, 0.6339], ["O", 0.3529, 0.8345, 0.7953], ["O", 0.7024, 0.7587, 0.5089], ["O", 0.988, 0.7739, 0.846], ["O", 0.9592, 0.3181, 0.7112], ["O", 0.4071, 0.2913, 0.7118], ["O", 0.7966, 0.4199, 0.8407], ["Y", 0.3283, 0.4708, 0.649], ["Y", 0.8705, 0.4579, 0.7742], ["O", 0.4967, 0.9888, 0.9038], ["Y", 0.92, 0.7336, 0.7224], ["O", 0.7065, 0.0291, 0.5834], ["O", 0.0741, 0.0191, 0.8528], ["O", 0.5753, 0.1485, 0.7274], ["O", 0.0447, 0.0547, 0.4987], ["Ti", 0.3374, 0.9789, 0.9163], ["O", 0.8875, 0.8735, 0.4779], ["O", 0.523, 0.1991, 0.955], ["O", 0.7973, 0.7666, 0.8864], ["O", 0.0058, 0.5609, 0.7329], ["O", 0.6662, 0.9462, 0.7684], ["O", 0.3701, 0.3667, 0.9814], ["O", 0.948, 0.9776, 0.5806], ["O", 0.8548, 0.3885, 0.4819], ["O", 0.1243, 0.6342, 0.4784], ["O", 0.6078, 0.6012, 0.8732], ["Ti", 0.6377, 0.9019, 0.7117], ["O", 0.8642, 0.8762, 0.9796], ["O", 0.4536, 0.1148, 0.6457], ["O", 0.1938, 0.0483, 0.9531], ["O", 0.974, 0.2321, 0.859], ["O", 0.9204, 0.8958, 0.7634], ["O", 0.503, 0.3008, 0.7924], ["O", 0.6516, 0.5796, 0.9718], ["O", 0.6381, 0.9753, 0.6593], ["Ti", 0.416, 0.1565, 0.7544], ["O", 0.8411, 0.3885, 0.9766], ["Y", 0.8845, 0.3898, 0.554], ["Ti", 0.7002, 0.6614, 0.9135], ["Ti", 0.1595, 0.5017, 0.835], ["Y", 0.6075, 0.4285, 0.8406], ["O", 0.5768, 0.7633, 0.9354], ["O", 0.441, 0.8621, 0.4787], ["Ti", 0.5305, 0.2295, 0.6756], ["Y", 0.3018, 0.8504, 0.7239], ["O", 0.4535, 0.3981, 0.8847], ["O", 0.0782, 0.4168, 0.7934], ["O", 0.2917, 0.8579, 0.8827], ["O", 0.8547, 0.4338, 0.6267], ["O", 0.0102, 0.2675, 0.9452], ["O", 0.7563, 0.4595, 0.7169], ["O", 0.2564, 0.6312, 0.6211], ["O", 0.5329, 0.1551, 0.5643], ["Ti", 0.3301, 0.4849, 0.9078], ["O", 0.313, 0.7023, 0.5178], ["Y", 0.1597, 0.8478, 0.8253], ["O", 0.2849, 0.2074, 0.7845], ["O", 0.247, 0.9235, 0.6555], ["O", 0.3981, 0.3714, 0.4815]]}, "definitions": "The barrier for holes is the channel's valence edge less the insulator's, and that for electrons is the insulator's conduction edge less the channel's. By our own rule, the glass's valence edge passes over one filled level for every 20 anions, which in oxides usually puts it 0.2 to 0.7 eV under the highest, and with nitrogen can put it further. Its conduction edge passes over up to as many empty levels that are spread over fewer than ten atoms.", "run_times": ["r²SCAN and HSE06 on the channel's crystal in our DFT code (8 atoms): 44 s on 16 vCPUs (Intel Xeon).", "melt, quench and vibrations of the glass with PET-MAD, 6 runs (99 atoms): 2,020 to 2,360 s each on 4 vCPUs (AMD EPYC).", "r²SCAN relaxation of the glass in our DFT code, 6 runs (99 atoms): 101 to 805 s each on 16 vCPUs (AMD EPYC, Intel Xeon).", "levels of the glass in our DFT code, once with HSE06 and twice with dielectric-dependent PBE0, 6 runs (99 atoms): 215 to 1,195 s each on 16 vCPUs (AMD EPYC, Intel Xeon).", "melt and quench of the insulator on the channel with PET-MAD, 10 runs (225 atoms): 624 to 1,137 s each on 16 vCPUs (AMD EPYC, Intel Xeon).", "r²SCAN relaxation of the stack in our DFT code, 10 runs (225 atoms): 252 to 705 s each on 16 vCPUs (AMD EPYC, Intel Xeon)."]}